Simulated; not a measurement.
{"formula": "BaSrZrSnO6", "space_group": "F-43m", "property": "phonon spectrum", "method": {"name": "harmonic phonons by finite displacements in r²SCAN", "program": "Our DFT code for the forces and phonopy 4.13 for the interpolation, with our own scripts for the force constants and sums", "known_error": "In our tests of r²SCAN, 11 of 136 crystals with a measured structure had an imaginary mode, and in 7 crystals whose lowest mode was at 20i to 73i cm⁻¹, VASP's lay within 9 cm⁻¹ of it."}, "notes": ["The force constants are from frozen waves at 8 distinct wavevectors, on a superlattice that is at least 23 Å across.", "The LO–TO splitting is from Born charges and ε∞ found by perturbation theory in our DFT code with r²SCAN.", "The zone's boundary is listed only where a wave doubles the cell.", "The dispersion's lines are in the reciprocal axes of the conventional cell, and run from Γ up to the wave that doubles the primitive cell. At ζ = 0 the longitudinal modes have their shift for that direction.", "A negative frequency is an imaginary one.", "The values leave out spin–orbit coupling.", "The remaining notes are on the crystal's structure and ground state.", "The gap in r²SCAN is typically 20 to 30% too narrow, by our tests."], "caution": "Some of these results are doubtful; see the notes after them.", "structure": {"cell": {"a": 8.27}, "sites": [["Ba", "4a", 0, 0, 0], ["Sr", "4b", 0.5, 0.5, 0.5], ["Zr", "4c", 0.25, 0.25, 0.25], ["Sn", "4d", 0.75, 0.75, 0.75], ["O", "24g", 0.5016, 0.25, 0.25]], "relaxed_in": "r²SCAN", "starting_structure": "a calculated one from the Materials Project"}, "values": {"has_imaginary_modes": true, "most_imaginary_frequency_cm-1": -112, "most_imaginary_at": "Γ", "highest_frequency_cm-1": 807, "optical_frequencies_at_gamma_cm-1": [-112, -112, -112, 62, 62, 62, 123, 123, 123, 224, 224, 224, 251, 251, 251, 297, 297, 297, 375, 375, 375, 566, 566, 610, 610, 610, 807], "frequencies_at_zone_boundary_cm-1": {"X": [-85, 54, 54, 80, 97, 97, 115, 115, 144, 159, 210, 210, 222, 235, 235, 258, 268, 268, 287, 287, 354, 354, 404, 441, 570, 600, 604, 604, 736, 783], "L": [55, 55, 75, 82, 82, 85, 107, 121, 121, 147, 147, 190, 210, 231, 248, 248, 267, 267, 326, 326, 331, 331, 395, 426, 529, 529, 629, 629, 765, 795]}, "dispersion_cm-1": {"(ζ, 0, 0)": {"ζ = 0": [-112, -112, -112, 0, 0, 0, 62, 62, 95, 123, 123, 144, 224, 224, 224, 251, 251, 297, 297, 297, 370, 375, 375, 413, 566, 566, 610, 610, 741, 807], "ζ = 1/2": [-99, 46, 46, 77, 77, 89, 100, 100, 113, 123, 123, 184, 237, 240, 240, 242, 254, 254, 297, 297, 365, 365, 387, 423, 568, 577, 607, 607, 740, 799], "ζ = 1": [-85, 54, 54, 80, 97, 97, 115, 115, 144, 159, 210, 210, 222, 235, 235, 258, 268, 268, 287, 287, 354, 354, 404, 441, 570, 600, 604, 604, 736, 783]}, "(ζ, ζ, 0)": {"ζ = 0": [-112, -112, -112, 0, 0, 0, 62, 62, 95, 123, 123, 144, 224, 224, 224, 251, 251, 297, 297, 297, 370, 375, 375, 413, 566, 566, 610, 610, 741, 807], "ζ = 1/2": [50, 55, 61, 74, 94, 95, 105, 123, 131, 133, 150, 188, 208, 228, 243, 262, 265, 287, 298, 303, 343, 347, 399, 428, 529, 576, 604, 629, 757, 793], "ζ = 1": [-85, 54, 54, 80, 97, 97, 115, 115, 144, 159, 210, 210, 222, 235, 235, 258, 268, 268, 287, 287, 354, 354, 404, 441, 570, 600, 604, 604, 736, 783]}, "(ζ, ζ, ζ)": {"ζ = 0": [-112, -112, -112, 0, 0, 0, 62, 62, 95, 123, 123, 144, 224, 224, 224, 251, 251, 297, 297, 297, 370, 375, 375, 413, 566, 566, 610, 610, 741, 807], "ζ = 1/4": [-69, -23, -23, 57, 57, 77, 77, 88, 103, 130, 130, 146, 211, 241, 241, 272, 272, 277, 284, 284, 364, 364, 383, 420, 546, 546, 622, 622, 751, 803], "ζ = 1/2": [55, 55, 75, 82, 82, 85, 107, 121, 121, 147, 147, 190, 210, 231, 248, 248, 267, 267, 326, 326, 331, 331, 395, 426, 529, 529, 629, 629, 765, 795]}}, "density_of_states": {"bin_width_cm-1": 50, "percent_of_modes": [2, 17, 11, 7, 10, 14, 7, 4, 5, 0, 3, 4, 7, 0, 1, 5, 0], "percent_imaginary": 2.3}, "mean_frequency_cm-1": null, "zero_point_energy_meV_per_atom": null, "vibrational_entropy_J_per_K_mol_atoms": null, "isochoric_heat_capacity_J_per_K_mol_atoms": null}, "ground_state": {"method": "r²SCAN", "program": "our DFT code", "energy_above_hull_meV_per_atom": 20, "magnetic_order": "none"}, "notes_on_the_results": {"notes": ["There are imaginary modes at 5 of the 8 wavevectors that were calculated. The lowest calculated mode is 112i cm⁻¹ at Γ. It has 100% of its kinetic energy on O. O moves furthest. So the crystal would distort at 0 K, unless zero-point motion prevents it. Heat can make such a structure stable, which harmonic phonons can't show.", "The optical frequencies at Γ are without the shift of the longitudinal modes, which takes none above the highest.", "The sums over the modes don't count as values, since they need every mode to be real. With every imaginary mode, which is 2.3% of all, taken as a real one of the same size, the sums over the zone give a mean frequency of 292 cm⁻¹, a zero-point energy of 54.3 meV per atom, and at 298 K an entropy of 26.2 and a heat capacity of 20.5 J/(K·mol of atoms). The lowest gap in the spectrum runs from 441 to 529 cm⁻¹."]}, "run_times": {"this_property": ["Our DFT code, r²SCAN single point, 20 runs: from 7 s (10 atoms, 4×4×4 k-mesh) to 22 s (20 atoms, 32 k-points) on 4 vCPUs (AMD EPYC), summing to 5.7 min.", "Our DFT code, r²SCAN single point, 44 runs (40 atoms, 16 k-points): 11 to 25 s each on 16 vCPUs, summing to 12 min.", "Our DFT code, r²SCAN DFPT permittivity and Born charges with their ground state (10 atoms, 4×4×4 k-mesh, further k-points of its own for the field's response): 15 s on 4 vCPUs (AMD EPYC).", "phonopy, phonon spectrum and thermal properties from given force constants (10 atoms): 5 s on 4 vCPUs (AMD EPYC).", "phonopy, phonon density of states from given force constants (10 atoms): 5 s on 4 vCPUs (AMD EPYC).", "phonopy, phonon dispersion from given force constants (10 atoms): 2 s on 4 vCPUs (AMD EPYC).", "Together these used 3.6 vCPU-hours."]}}